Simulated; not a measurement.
{"material": "amorphous SiO₂/largely crystalline HfO₂ with an oxide layer of 75% Ba and 25% W", "family": "dipole layers between amorphous silica and largely crystalline hafnia", "design": {"dopant": "W", "codopant": "Ba", "share": 75}, "added_cations_1e14_per_cm2": {"Ba": 5.44, "W": 1.81}, "method": "Learned potentials made this structure. NEP89 quenched the two films, and PET-MAD relaxed them, and then, with every mass set to 25 u, melted the middle of the stack at 5000 K, held it at 3200 K for 4.5 ps, cooled it to 1400 K in 9 ps and then to 100 K, and relaxed it. r²SCAN at 500 eV (PAW, Γ point, dipole correction) then relaxed it for up to 12 steps, towards 0.12 eV/Å. Atoms tagged 0 stayed where the potentials put them, and those tagged 2 moved as one body. The undoped stacks' and crystalline oxides' values were calculated beforehand in the DFT code, with the same PAW files. A threshold shift is the vacuum step of a blank, which is the same stack with a layer of HfO₂, less this stack's.", "check_against_measurements": "This method missed its check: for six elements, differences between mean shifts were 0.32 V off, where 0.25 was allowed and predicting no change gives 0.44. That supports a large change's direction, and not its size. The other quantities are unchecked. No measured shift was compared for Ba. No measured shift was compared for W.", "limits": "There is no silicon channel, gate metal or fixed charge, and the layer was put at the interface by hand. The potentials have no explicit long-range electrostatics. PET-MAD's energies favour large dipoles more than r²SCAN's do, so it probably exaggerates differences between layers. The slab's free faces can set its gap. The melt's height is fixed by an assumed volume for each oxide, which the added thickness mostly repeats.", "note": "This is one small glass. Its step scatters from glass to glass by 0.6 to 1.2 V, depending on the layer, so only the mean of many is a prediction. A state's shares are as the DFT code divides it among the atoms, and another division would give other shares.", "zero_of_the_shifts": "The blank only adds HfO₂ to HfO₂, which should shift nothing, yet its vacuum step lies 0.26 ± 0.05 V from that of the stack with no layer, for an unknown cause. So the zero of these shifts is unsure by about that much, and those from the blank were mostly more negative than the measured ones.", "threshold_shift_of_all_cells_V": {"mean": -1.109, "standard_error": 0.077, "cells": 126, "mean_from_the_stack_with_no_layer": -0.844}, "r2SCAN": {"vacuum_step_hafnia_less_silica_eV": -0.982, "slab_gap_eV": 3.858, "highest_filled_state_shares": {"Si": 0.0, "O": 0.95, "Hf": 0.02, "Ba": 0.01, "W": 0.01}, "lowest_empty_state_shares": {"Si": 0.02, "O": 0.41, "Hf": 0.04, "Ba": 0.03, "W": 0.5}, "threshold_shift_V": 0.021, "largest_force_left_eV_per_angstrom": 0.061, "dopants": {"Ba": {"effective_coordination_number": 5.45, "oxygen_bond_angstrom": 2.709, "share_of_its_oxygens_on_Si": 0.59, "share_of_its_oxygens_on_Hf": 0.37}, "W": {"effective_coordination_number": 4.7, "oxygen_bond_angstrom": 1.837, "share_of_its_oxygens_on_Si": 0.2, "share_of_its_oxygens_on_Hf": 0.4}}, "Si_O_Si_bridges": 42, "oxygens_on_one_Si": 12, "O_O_bonds": 0}, "structure_from_the_learned_potentials": {"cell_angstrom": [10.5, 10.5, 30.0], "elements": "Si O Si O O Si Si O Si O O O O Si O Si O O O O Si O Si O O Si Si Si O O O O Si O O Si O O O Si O O O Si O Si O O O O O O O Si Si O O O O O O O Si Si Si O Si O O Si O O Hf Hf Hf Hf Hf O O O Hf Hf O Hf Hf O O O O O O Hf O O O O O O Hf Hf O Hf O O O O O O Hf O O O Hf O Hf O Hf Hf O O O O O Hf O Hf O O O O O Hf Hf O Hf Hf O O O O O O O O O Ba O O O O O Ba O O W W Ba Ba O Ba Ba O O O", "tags": "11110010100100000000010111100001010100101010001010110011000111111111001122212222211122112112121211111212111212122212112122121212122112212111212211111111111111111111", "positions_angstrom": [[7.883, 5.144, 8.806], [2.774, 1.861, 12.107], [3.06, 1.022, 10.771], [2.522, 8.674, 9.553], [0.617, 8.298, 5.777], [5.634, 7.336, 8.458], [4.292, 7.62, 13.351], [6.863, 6.361, 8.908], [8.273, 1.028, 11.977], [8.092, 10.269, 7.854], [0.619, 5.64, 5.913], [5.1, 8.011, 9.85], [3.835, 1.949, 5.287], [0.667, 4.243, 6.743], [4.625, 6.351, 7.632], [8.202, 0.136, 6.259], [4.425, 3.103, 7.529], [7.179, 9.641, 5.447], [0.771, 4.534, 8.342], [8.822, 2.155, 8.488], [4.677, 1.736, 8.367], [4.612, 6.074, 13.781], [8.435, 2.931, 7.121], [3.937, 1.928, 9.773], [5.418, 3.783, 14.706], [0.379, 5.296, 11.944], [8.632, 6.873, 16.48], [1.352, 7.004, 6.373], [7.817, 1.752, 6.136], [5.42, 7.312, 5.286], [9.778, 3.491, 6.421], [0.023, 9.019, 10.445], [3.579, 0.453, 5.93], [6.695, 4.92, 12.541], [2.006, 3.444, 6.31], [3.749, 8.637, 10.579], [9.753, 10.49, 5.779], [1.272, 7.04, 8.007], [3.452, 7.703, 11.884], [5.799, 8.831, 5.852], [2.549, 7.314, 16.993], [2.869, 7.014, 5.825], [0.793, 9.095, 18.728], [7.788, 0.97, 8.902], [6.238, 1.427, 8.691], [0.658, 9.84, 6.275], [9.25, 5.981, 8.536], [2.009, 0.063, 5.72], [7.65, 2.523, 12.114], [0.725, 9.852, 7.884], [8.099, 0.527, 10.419], [7.728, 10.336, 12.857], [3.978, 0.544, 7.508], [3.627, 3.347, 6.133], [7.89, 4.097, 11.8], [1.68, 0.547, 10.074], [5.976, 8.555, 7.445], [4.214, 4.76, 5.534], [7.401, 4.099, 7.644], [7.805, 4.356, 10.199], [3.946, 10.167, 11.117], [10.142, 2.854, 15.147], [5.254, 4.606, 13.356], [0.348, 5.989, 8.902], [2.73, 3.414, 12.663], [9.372, 4.638, 12.179], [1.122, 9.606, 9.468], [9.853, 1.28, 12.498], [4.566, 9.791, 5.369], [4.319, 6.324, 6.029], [4.203, 4.013, 12.256], [0.461, 6.077, 10.494], [6.942, 4.448, 23.183], [9.529, 2.694, 24.281], [4.279, 9.697, 24.274], [0.268, 9.824, 20.559], [9.532, 9.694, 24.279], [8.382, 0.948, 24.707], [5.533, 6.195, 22.698], [2.811, 6.196, 22.894], [1.695, 4.447, 23.185], [5.228, 6.284, 20.592], [1.572, 4.419, 21.102], [0.585, 2.617, 20.482], [9.528, 6.193, 24.28], [5.573, 4.45, 24.657], [6.762, 0.964, 21.034], [9.698, 1.229, 20.182], [0.323, 7.949, 24.647], [8.973, 6.589, 19.94], [4.298, 1.116, 20.369], [1.696, 7.948, 23.177], [1.52, 0.859, 21.07], [8.381, 4.447, 24.709], [1.403, 5.963, 19.017], [0.322, 4.443, 24.655], [3.93, 6.144, 18.979], [9.036, 0.267, 17.654], [2.941, 4.41, 19.411], [10.316, 9.345, 16.949], [8.337, 8.191, 17.47], [6.944, 7.942, 23.179], [7.594, 6.912, 15.287], [2.808, 2.699, 22.897], [1.649, 2.95, 18.867], [6.558, 7.93, 21.089], [9.696, 4.163, 20.155], [0.284, 2.689, 22.699], [5.469, 2.76, 20.387], [8.063, 6.193, 22.887], [6.784, 4.556, 20.954], [5.53, 2.705, 22.698], [6.946, 0.947, 23.179], [2.808, 9.698, 22.886], [7.66, 8.055, 19.379], [5.572, 0.949, 24.646], [7.997, 0.793, 19.258], [5.165, 9.901, 20.586], [8.382, 7.94, 24.707], [8.859, 9.412, 20.201], [8.058, 2.699, 22.892], [3.132, 7.951, 24.704], [4.243, 4.421, 20.944], [4.279, 2.699, 24.284], [3.524, 9.393, 18.151], [1.693, 0.947, 23.18], [8.543, 5.472, 17.355], [3.132, 0.946, 24.705], [4.056, 8.138, 20.493], [0.281, 9.698, 22.694], [5.573, 7.948, 24.65], [2.568, 7.753, 18.997], [8.005, 4.724, 19.264], [3.132, 4.45, 24.714], [4.281, 6.198, 24.283], [0.234, 6.008, 20.596], [5.531, 9.693, 22.691], [6.482, 9.785, 19.024], [1.618, 9.65, 16.152], [1.238, 7.911, 20.951], [0.288, 6.192, 22.7], [1.572, 0.985, 14.296], [0.322, 0.942, 24.653], [8.055, 9.694, 22.897], [6.553, 6.278, 19.02], [1.195, 5.508, 15.471], [7.252, 2.749, 19.038], [1.49, 4.121, 11.856], [9.679, 10.396, 15.097], [4.492, 3.363, 18.615], [3.176, 8.19, 14.394], [3.494, 2.206, 16.113], [2.482, 3.597, 14.229], [0.596, 6.357, 13.111], [10.388, 1.356, 14.293], [3.465, 8.955, 16.342], [7.547, 8.113, 11.564], [6.807, 9.554, 15.224], [5.662, 8.397, 13.143], [1.059, 8.853, 12.934], [5.608, 5.62, 16.523], [4.296, 10.454, 15.689], [10.132, 7.444, 16.073], [5.03, 8.032, 16.3]]}, "structure_after_r2SCAN": {"cell_angstrom": [10.5, 10.5, 30.0], "elements": "Si O Si O O Si Si O Si O O O O Si O Si O O O O Si O Si O O Si Si Si O O O O Si O O Si O O O Si O O O Si O Si O O O O O O O Si Si O O O O O O O Si Si Si O Si O O Si O O Hf Hf Hf Hf Hf O O O Hf Hf O Hf Hf O O O O O O Hf O O O O O O Hf Hf O Hf O O O O O O Hf O O O Hf O Hf O Hf Hf O O O O O Hf O Hf O O O O O Hf Hf O Hf Hf O O O O O O O O O Ba O O O O O Ba O O W W Ba Ba O Ba Ba O O O", "tags": "11110010100100000000010111100001010100101010001010110011000111111111001122212222211122112112121211111212111212122212112122121212122112212111212211111111111111111111", "positions_angstrom": [[7.917, 5.177, 8.766], [2.859, 1.868, 12.086], [3.065, 0.999, 10.764], [2.493, 8.653, 9.579], [0.617, 8.298, 5.777], [5.634, 7.336, 8.458], [4.56, 7.594, 13.178], [6.863, 6.361, 8.908], [8.432, 1.072, 11.9], [8.092, 10.269, 7.854], [0.619, 5.64, 5.913], [5.117, 8.07, 9.797], [3.835, 1.949, 5.287], [0.667, 4.243, 6.743], [4.625, 6.351, 7.632], [8.202, 0.136, 6.259], [4.425, 3.103, 7.529], [7.179, 9.641, 5.447], [0.771, 4.534, 8.342], [8.822, 2.155, 8.488], [4.677, 1.736, 8.367], [4.789, 6.061, 13.703], [8.435, 2.931, 7.121], [3.933, 1.906, 9.762], [5.533, 3.721, 14.565], [0.482, 5.242, 11.93], [9.053, 6.924, 16.195], [1.352, 7.004, 6.373], [7.817, 1.752, 6.136], [5.42, 7.312, 5.286], [9.778, 3.491, 6.421], [-0.025, 9.007, 10.424], [3.579, 0.453, 5.93], [6.797, 4.902, 12.457], [2.006, 3.444, 6.31], [3.767, 8.624, 10.552], [9.753, 10.49, 5.779], [1.272, 7.04, 8.007], [3.572, 7.617, 11.812], [5.799, 8.831, 5.852], [2.88, 7.392, 16.784], [2.869, 7.014, 5.825], [1.216, 9.15, 18.486], [7.788, 0.97, 8.902], [6.238, 1.427, 8.691], [0.658, 9.84, 6.275], [9.265, 6.037, 8.465], [2.009, 0.063, 5.72], [7.746, 2.532, 11.995], [0.725, 9.852, 7.884], [8.147, 0.491, 10.385], [7.944, 10.393, 12.813], [3.978, 0.544, 7.508], [3.627, 3.347, 6.133], [8.014, 4.109, 11.748], [1.673, 0.532, 10.083], [5.976, 8.555, 7.445], [4.214, 4.76, 5.534], [7.401, 4.099, 7.644], [7.967, 4.407, 10.158], [3.935, 10.143, 11.116], [10.15, 2.766, 15.079], [5.362, 4.582, 13.235], [0.352, 5.994, 8.898], [2.824, 3.434, 12.571], [9.488, 4.588, 12.196], [1.107, 9.597, 9.477], [10.017, 1.369, 12.322], [4.566, 9.791, 5.369], [4.319, 6.324, 6.029], [4.29, 4.03, 12.14], [0.436, 6.076, 10.497], [7.43, 4.518, 22.898], [10.018, 2.765, 23.997], [4.767, 9.768, 23.99], [0.718, 9.911, 20.29], [10.02, 9.765, 23.994], [8.871, 1.019, 24.422], [6.021, 6.266, 22.414], [3.3, 6.267, 22.609], [2.184, 4.518, 22.901], [5.706, 6.358, 20.313], [2.062, 4.475, 20.817], [1.062, 2.685, 20.187], [10.017, 6.264, 23.996], [6.062, 4.521, 24.373], [7.242, 1.034, 20.754], [10.179, 1.304, 19.88], [0.811, 8.02, 24.363], [9.442, 6.656, 19.676], [4.784, 1.186, 20.108], [2.184, 8.018, 22.893], [1.993, 0.938, 20.781], [8.87, 4.518, 24.425], [1.849, 6.007, 18.747], [0.81, 4.514, 24.371], [4.382, 6.22, 18.717], [9.488, 0.329, 17.392], [3.424, 4.484, 19.142], [10.72, 9.377, 16.708], [8.791, 8.232, 17.2], [7.433, 8.013, 22.895], [7.938, 6.915, 15.082], [3.297, 2.77, 22.613], [2.095, 3.05, 18.539], [7.036, 7.999, 20.808], [10.171, 4.23, 19.886], [0.772, 2.76, 22.415], [5.954, 2.826, 20.111], [8.552, 6.264, 22.603], [7.274, 4.632, 20.678], [6.018, 2.776, 22.414], [7.434, 1.018, 22.895], [3.297, 9.769, 22.602], [8.139, 8.125, 19.117], [6.06, 1.02, 24.362], [8.46, 0.866, 18.981], [5.644, 9.964, 20.307], [8.871, 8.011, 24.422], [9.308, 9.499, 19.947], [8.546, 2.77, 22.608], [3.62, 8.022, 24.42], [4.728, 4.487, 20.672], [4.768, 2.77, 23.999], [3.918, 9.464, 17.931], [2.181, 1.018, 22.895], [9.106, 5.528, 17.082], [3.62, 1.016, 24.421], [4.541, 8.198, 20.244], [0.769, 9.769, 22.409], [6.061, 8.018, 24.366], [2.997, 7.838, 18.773], [8.485, 4.791, 18.991], [3.62, 4.521, 24.43], [4.769, 6.268, 23.999], [0.695, 6.062, 20.325], [6.02, 9.764, 22.406], [6.952, 9.848, 18.736], [1.996, 9.737, 15.915], [1.717, 7.972, 20.677], [0.776, 6.263, 22.416], [1.723, 1.108, 14.194], [0.811, 1.013, 24.369], [8.543, 9.765, 22.613], [7.028, 6.339, 18.735], [1.34, 5.305, 15.614], [7.723, 2.825, 18.765], [1.592, 4.085, 11.714], [9.96, 10.283, 14.856], [4.96, 3.427, 18.35], [3.516, 8.282, 14.228], [3.718, 2.183, 15.977], [2.59, 3.652, 14.136], [0.799, 6.212, 13.146], [10.528, 1.355, 14.133], [3.841, 8.99, 16.108], [7.877, 8.272, 11.261], [7.132, 9.552, 15.064], [5.936, 8.315, 12.886], [1.218, 8.664, 13.09], [5.983, 5.603, 16.29], [4.685, 10.491, 15.483], [10.531, 7.508, 15.719], [5.374, 8.029, 16.102]]}, "run_times": ["melt and quench of 2 cells with the learned potential PET-MAD, 64 runs (164 atoms): 1,806 to 5,911 s each on 4 vCPUs (AMD EPYC, Intel Xeon).", "r²SCAN relaxation, 127 runs (164 atoms): 127 to 850 s each on 16 vCPUs (AMD EPYC, Intel Xeon).", "HSE06 single point, 4 runs (164 atoms): 457 to 719 s each on 16 vCPUs (AMD EPYC)."]}